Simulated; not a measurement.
{"formula": "CsAgHfCl6", "space_group": "P-31c", "property": "Bader charges", "method": {"name": "r²SCAN+rVV10, with Bader's analysis of the density", "program": "our DFT code", "known_error": "In our tests on over 100 crystals, our DFT code's and VASP's mean charges of an element differed by 0.01 e in the median, and by about 0.3 e at most, in perchlorates, where our DFT code's match a calculation with all the electrons."}, "notes": ["A Bader charge is not an oxidation state: in a salt it's usually smaller, and in an alloy it also counts how the atoms share the space.", "Our own script averages the atoms' charges, and gives any maximum of the density on a bond between two like atoms of a non-metal or metalloid to those atoms.", "The values leave out spin–orbit coupling.", "The remaining notes are on the crystal's structure and ground state.", "r²SCAN+rVV10 puts Cu's and Ag's filled d levels too high, so such a compound's gap is typically 1 to 2 eV too narrow, and can close."], "structure": {"cell": {"a": 6.801, "c": 15.08}, "sites": [["Cs", "2b", 0, 0, 0], ["Ag", "2c", "1/3", "2/3", 0.25], ["Hf", "2d", "2/3", "1/3", 0.25], ["Cl", "12i", 0.0313, 0.3831, 0.6547]], "relaxed_in": "r²SCAN+rVV10", "starting_structure": "a calculated one from the Alexandria database"}, "values": {"mean_charges_e": {"Cs": 0.9, "Ag": 0.64, "Hf": 2.52, "Cl": -0.68}, "mean_basin_volumes_Å3": {"Cs": 38.9, "Ag": 19.7, "Hf": 11.5, "Cl": 32.6}}, "ground_state": {"method": "r²SCAN+rVV10", "program": "our DFT code", "energy_above_hull_meV_per_atom": 63, "magnetic_order": "none"}, "notes_on_the_results": {"notes": ["The basins leave out 12% of the cell, where the density is under 0.001 electrons per bohr³."]}, "run_times": {"this_property": ["Our DFT code, r²SCAN+rVV10 single point with Bader charges (18 atoms, 75 k-points): 16 s on 16 vCPUs (Intel Xeon)."]}}